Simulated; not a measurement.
{"formula": "CsGdCdSe3", "space_group": "Cmcm", "property": "the gap and the moments in a hybrid functional", "method": {"name": "a hybrid functional, starting from the crystal as relaxed in r²SCAN+rVV10", "program": "dft", "settings": {"hybrid": "r2SCAN0"}, "run_in": "r²SCAN0", "as_run": ["The DFT code calculated the crystal as relaxed in r²SCAN+rVV10, with no atom moved and in its magnetic order, in r²SCAN0, which has 25% exact exchange at every range, with the rest of exchange and correlation from r²SCAN."], "in_general": "Bands and any moments are made self-consistent in the hybrid from the ground state's magnetic order, with atoms held and without spin–orbit coupling. The less a crystal screens, the more exact exchange it needs. In our tests against 125 nonmagnetic solids' measured gaps, HSE06 was mostly nearer where PBE0 gave under 5 eV, which averaged 0.5 too wide. PBE0 was nearer above. Beyond 6.5 eV both fell short. The DFT code gives the levels and the moments, and our own scripts find the band edges among them."}, "notes": ["The DFT code calculated the crystal as relaxed in r²SCAN+rVV10, with no atom moved and in its magnetic order, in r²SCAN0, which has 25% exact exchange at every range, with the rest of exchange and correlation from r²SCAN."], "structure": {"cell": {"a": 4.281, "b": 15.797, "c": 11.156}, "sites": [["Cs", "4c", 0, 0.2571, 0.25], ["Gd", "4a", 0, 0, 0], ["Cd", "4c", 0, 0.5423, 0.25], ["Se", "4c", 0, 0.9403, 0.25], ["Se", "8f", 0, 0.3782, 0.5463]], "relaxed_in": "r²SCAN+rVV10", "starting_structure": "a measured one from the Crystallography Open Database"}, "values": {"band_gap_by_r²SCAN0_in_eV": 4.08}, "notes_on_the_results": {"notes": ["Band gap (r²SCAN0): 4.08 eV, direct. That is in the zone of the magnetic cell, which is twice as large as the crystal's primitive cell and folds its bands. r²SCAN+rVV10's own gap is 2.55 eV, and its least direct gap is 2.57 eV.", "Moments in r²SCAN0: Gd 7.03 (6.99 before) μB, with a net moment of 0.00 μB per formula unit."]}, "run_times": {"this_calculation": ["r²SCAN0 single point with band energies (24 atoms, 12 k-points, bands at 6 k-points, spin-polarised): 82 s on 32 vCPUs (AMD EPYC)."]}}